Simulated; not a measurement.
{"formula": "LiBrO4·3H2O", "space_group": "P6_3mc", "property": "refractive index and optical absorption", "method": {"name": "r²SCAN+rVV10 by independent particles, moved to HSE06's gap, without excitons, local fields, phonons or spin–orbit coupling", "program": "dft", "known_error": "In our tests on 54 crystals with direct gaps over 1.2 eV, it missed the refractive index measured below the gap by 3% on average, while Abbe numbers were about a quarter too high, and absorption near the edge was often only half the measured."}, "notes": ["Local fields would lower the index and the absorption most for light polarised perpendicular to its chains.", "The remaining notes are on the crystal's structure and ground state.", "The gap in r²SCAN+rVV10 is typically 20 to 30% too narrow, by our tests."], "values": {"refractive_index_at_long_wavelengths": 1.61, "electronic_permittivity": 2.59, "refractive_index_at_589_nm": 1.63, "refractive_index_at_589_nm_by_polarisation": {"across c": 1.64, "along c": 1.61}, "birefringence_at_long_wavelengths": 0.032, "birefringence_at_589_nm": 0.032, "abbe_number": 56, "onset_of_direct_absorption_at_1_per_μm_eV": 6.13, "onset_above_band_gap_eV": 0.54, "onset_of_direct_absorption_at_10_per_μm_eV": 7.1, "direct_absorption_at_589_nm_per_μm": 0, "efficiency_of_an_ideal_solar_cell_0.5_μm_thick_by_direct_absorption_percent": 0.0}, "structure": {"cell": {"a": 7.719, "c": 5.309}, "sites": [["Li", "2a", 0, 0, 0], ["H", "12d", 0.0652, 0.3301, 0.2463], ["Br", "2b", "1/3", "2/3", 0.7861], ["O", "2b", "1/3", "2/3", 0.0908], ["O", "6c", 0.1209, 0.8791, 0.2498], ["O", "6c", 0.4475, 0.5525, 0.6802]], "relaxed_in": "r²SCAN+rVV10", "starting_structure": "a measured one from the Crystallography Open Database"}, "ground_state": {"method": "r²SCAN+rVV10", "program": "dft", "energy_above_hull_meV_per_atom": 93, "magnetic_order": "none"}, "notes_on_the_results": {"notes": ["Every transition is moved up by 1.54 eV, which makes the least direct gap 5.62 eV, as in HSE06. The band gap in HSE06 is 5.60 eV, and without phonons nothing is absorbed between the two.", "The transition across r²SCAN+rVV10's least direct gap, at Γ, is weak: its Kane energy 2|p|²/m is 0.21 eV, as a mean over polarisations (0.00 across c and 0.62 along c). The first transition at that point whose mean Kane energy is 1 eV or more lies 1.24 eV higher.", "Direct absorption that is under 1 per μm, but can still matter in a thick piece, begins at the least direct gap of 5.62 eV.", "Some polarisation reaches 1 per μm at 5.67 eV, and at 6.29 eV all of them do, a spread of 0.62 eV. By axis, it is first reached at 6.29 eV across c and 5.67 eV along c.", "Up to 13 eV, the mean ε₂, smoothed, has 5 peaks, of which the lowest in energy and the most prominent are 0.40 at 6.7 eV, 2.6 at 8.0 eV, 5.4 at 9.4 eV and 3.3 at 10.9 eV.", "The onsets share the error of HSE06's gap. In our tests on crystals other than halides to which it gave 4 to 6 eV, HSE06 missed 14 measured band gaps by 0.4 eV on average, nearly always too narrow, and 28 edges of absorption by as much, either way.", "The remaining notes are on the crystal's structure and ground state.", "Its volume ends 7% smaller than in the measured structure from which it began. The calculation leaves out thermal and zero-point expansion."]}, "run_times": {"this_property": ["HSE06 single point with band energies (30 atoms, 36 k-points, bands at 2 k-points): 23 s on 16 vCPUs (AMD EPYC).", "r²SCAN+rVV10 single point with independent-particle optics, 2 runs (30 atoms, 96 k-points): 32 s (1 k-point for the optics, 45 empty bands) and 5.7 min (70 empty bands) on 4 vCPUs (AMD EPYC).", "Together these used 31 vCPU-minutes."]}}